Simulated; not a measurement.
{"step": "Si–H + NH₃ → Si–NH₂ + H₂", "site": "a dangling bond on Si, backed by two Si and one O", "place": "0.6 Å into the Si from interface 1, the upper (001) face of Si under Al₂O₃", "stack": "Al₂O₃ on Si(001)", "series": ["a molecule that takes the H off one passivated site (at H114, a dangling bond on Si, backed by two Si and one O) in a stack of Al₂O₃ on Si(001), by the molecule", "the step X–H + NH₃ → X–NH₂ + H₂ (X is the site's own atom), at the dangling bonds in a stack of Al₂O₃ on Si(001)"], "model": "The clean cell has 255 atoms and is 10.9 × 10.9 Å in the plane. It repeats 17 Å of Si and 15 Å of amorphous Al₂O₃, with no vacuum. The cell is a periodic stack of 17 Å of Si(001), at its own r²SCAN lattice in the plane, and 15 Å of amorphous Al₂O₃, of about 3.2 g/cm³. The channel's two faces have 24 Si–O and 4 Si–H bonds, and 2 Si–Si between their own atoms. The film has just enough oxygen to close every shell. The learned potentials NEP89 and PET-MAD melted the film and cooled it over about 110 ps, with restraints that kept the faces' chosen bonds, the layers and a small dipole, and kept it from crystallising. It was chosen from several such quenches for a clean gap and a weak field in the channel, in r²SCAN. r²SCAN made and undid 12 defects in it, to let it settle, and relaxed its atoms and its period. A real interface has many local structures, and this is only one model. The disorder of so small a cell leaves a built-in field of about 0.7 V/nm in the film, in HSE06, which shifts its levels with depth.", "method": "Plane-wave PAW DFT in our DFT code, with waves that fade out about a cutoff of 510 eV and end at 561, the one k-point (¼, ¼, ¼) and 0.01 eV of Gaussian smearing. A model of springs sketched routes for this step, with its possible partners and the sides from which they meet. PET-MAD and another learned potential followed those, and proposed 5 routes. The meta-GGA r²SCAN took a single point at each one's top, and relaxed the ends of each, with all atoms free in a fixed lattice. It ran a climbing-image nudged elastic band of five inner images on 3 of them, and the one with about the lowest top is given, with a preference for the named bonds and for low ends. The screened hybrid HSE06 then relaxed that route's ends and band again. The values in the double range-separated hybrid HISS are single points on HSE06's structures. The values in r²SCAN+rVV10 and the GGA RPBE are single points on r²SCAN's structures. The periodic images of each stage's fitted dipole are removed by this study's own model of layered dielectrics. Every functional's start, top and end were solved with a search for lower electronic states. This is one step at one site of one model, and another mechanism can be lower. The energies have no vibrations, tunnelling or temperature.", "known_errors": "Against 10 measured activation energies of H₂'s reaction with dangling bonds and of the H's loss, with zero-point terms, HSE06 was 0.35 eV off on average (16% of their size). That missed our marks, but beat predicting no change between like cases. The others' mean misses were: HISS 0.36 eV (17%), r²SCAN 0.39 eV (18%). At the Si and Ge of a channel, its barriers counted from H₂ in the gas were on average 0.33 eV too low (21%), and its energies to free an H atom 0.48 eV too high (18%). Some of the measured barriers count from H₂ dissolved in the oxide, which could move that first error by 0.1 eV (6%) either way. Those are all in Si, SiGe, SiC or SiO₂, and no other material's, passivant's or step's energy was checked. In 162 cases drawn at random, a wider search from another seed found a top over 0.1 eV lower in r²SCAN for 11, by up to 1.05 eV (65% of its barrier). In 124 cases, VASP's r²SCAN barrier on the same structures differed by 0.01 eV on average (0.9%).", "notes": ["In HSE06 and r²SCAN the step between the relaxed ends differs from its name, as Si98–N257 also breaks.", "In r²SCAN another route's end, with the products placed otherwise, lies 0.51 eV under this one's, so the barrier from there is that much higher.", "The two paths differ in whether Al132–O186 changes, so some of the functionals' spread may come from that."], "conventions": "The reaction energy is the end's less the start's. Each is this route's own local minimum, with the reactants or the products side by side, and their lowest form can lie well under it. Atoms keep their numbers in the clean stack, but for added ones and the site's own H, which follow those, and z runs across the layers. Each near atom is given in one periodic image, so a bond may cross the cell's edge. An IAO charge is an atom's charge in our DFT code's intrinsic atomic orbitals.", "bonds_in_HSE06": {"broken": ["Si98–N257", "Si103–H256", "N257–H260"], "formed": ["Si103–N257", "H256–H260"]}, "barrier_eV": {"HSE06": 1.05, "HISS": 1.18, "r²SCAN": 1.02, "r²SCAN+rVV10": 1.0, "RPBE": 0.88}, "reverse_barrier_eV": {"HSE06": 0.47, "HISS": 0.59, "r²SCAN": 0.53, "r²SCAN+rVV10": 0.53, "RPBE": 0.45}, "reaction_energy_eV": {"HSE06": 0.59, "HISS": 0.59, "r²SCAN": 0.49, "r²SCAN+rVV10": 0.48, "RPBE": 0.43}, "eV over the neutral passivated site alone and NH₃ in the gas": {"start": {"HSE06": 0.37, "HISS": 0.32, "r²SCAN": 0.17, "r²SCAN+rVV10": -0.1, "RPBE": 1.03}, "top": {"HSE06": 1.43, "HISS": 1.5, "r²SCAN": 1.2, "r²SCAN+rVV10": 0.9, "RPBE": 1.91}, "end": {"HSE06": 0.96, "HISS": 0.91, "r²SCAN": 0.66, "r²SCAN+rVV10": 0.38, "RPBE": 1.46}}, "agreement_of_the_functionals": {"spread_of_the_barrier": "0.30 eV, or 29% of HSE06's barrier", "all_give_the_reaction_energy_one_sign": true}, "paths": {"HSE06": {"distance_along_it_angstrom": [0.0, 1.21, 2.65, 4.13, 5.83, 7.42, 8.54], "uncorrected_energy_eV": [0.0, 0.37, 0.38, 1.05, 0.96, 0.61, 0.59], "lengths_angstrom": {"Si98–N257": [2.0, 3.0, 3.18, 3.49, 3.74, 3.49, 3.49], "Si103–H256": [1.46, 1.45, 1.47, 2.17, 3.13, 3.2, 2.56], "Si103–N257": [3.12, 2.28, 2.06, 1.86, 1.81, 1.73, 1.73], "H256–H260": [2.21, 2.35, 2.31, 1.97, 1.14, 0.74, 0.74], "N257–H260": [1.02, 1.02, 1.02, 1.02, 1.12, 2.34, 2.6]}}, "r²SCAN": {"distance_along_it_angstrom": [0.0, 1.2, 2.59, 4.07, 5.7, 7.19, 8.41], "uncorrected_energy_eV": [0.0, 0.4, 0.38, 1.02, 0.91, 0.55, 0.49], "lengths_angstrom": {"Si98–N257": [2.0, 2.99, 3.16, 3.47, 3.69, 3.46, 3.45], "Si103–H256": [1.46, 1.45, 1.48, 2.21, 3.08, 3.19, 2.54], "Si103–N257": [3.12, 2.33, 2.06, 1.86, 1.82, 1.73, 1.73], "Al132–O186": [2.42, 2.26, 2.25, 2.41, 2.17, 2.17, 2.09], "H256–H260": [2.21, 2.4, 2.27, 1.99, 1.16, 0.74, 0.74], "N257–H260": [1.02, 1.02, 1.02, 1.02, 1.12, 2.3, 2.59]}}}, "hydrogen's_vibrations_in_r²SCAN": {"moving_atoms_with_all_others_held": ["H256", "H260"], "harmonic_modes_per_cm": {"start": [598, 1004, 1074, 1229, 2305, 3253], "top": [572, 932, 1004, 1133, 1437, 3308], "end": [313, 508, 547, 761, 825, 4355]}, "note": "The top's unstable mode needs atoms that are held here, so it isn't among these, and the top's zero-point term keeps a mode too many.", "zero_point_energy_to_add_eV": {"barrier": {"H": -0.067, "D": -0.047}, "reverse_barrier": {"H": 0.067, "D": 0.047}, "reaction_energy": {"H": -0.134, "D": -0.094}}}, "rates": {"about": "Estimates as (kT/h) exp(−barrier/kT), with any zero-point term above, and with no entropy or tunnelling. They are for atoms that already lie as at that end, so the supply of a reactant isn't in them. A barrier under 0.15 eV has none, nor has a path with no top between its ends, or an end that is held or that lies over a dip. The isotope ratio is from the harmonic partition functions of the modes above. An error of 0.1 eV is a factor of 18 at 125 °C, and of 6 at 400 °C.", "forward at 125 °C": {"log10_per_second": {"HSE06": 0.5, "HISS": -1.2, "r²SCAN": 0.9, "r²SCAN+rVV10": 1.1, "RPBE": 2.6}, "spread_in_decades": 3.8, "rate_over_that_with_D_for_every_moving_H": 1.7}, "forward at 400 °C": {"log10_per_second": {"HSE06": 5.8, "HISS": 4.8, "r²SCAN": 6.0, "r²SCAN+rVV10": 6.2, "RPBE": 7.1}, "spread_in_decades": 2.3, "rate_over_that_with_D_for_every_moving_H": 1.3}, "reverse at 125 °C": {"log10_per_second": {"HSE06": 6.1, "HISS": 4.6, "r²SCAN": 5.4, "r²SCAN+rVV10": 5.4, "RPBE": 6.4}, "spread_in_decades": 1.8, "rate_over_that_with_D_for_every_moving_H": 0.8}, "reverse at 400 °C": {"log10_per_second": {"HSE06": 9.1, "HISS": 8.2, "r²SCAN": 8.7, "r²SCAN+rVV10": 8.7, "RPBE": 9.3}, "spread_in_decades": 1.1, "rate_over_that_with_D_for_every_moving_H": 1.0}}, "electrons_in_HSE06": {"gap of Si, eV": 1.13, "start": {"iao_charges": {"H256": -0.12, "N257": -0.68, "H258": 0.29, "H259": 0.32, "H260": 0.32, "Si103": 0.66}}, "top": {"iao_charges": {"H256": -0.34, "N257": -0.7, "H258": 0.3, "H259": 0.34, "H260": 0.34, "Si103": 0.92}}, "end": {"iao_charges": {"H256": 0.02, "N257": -0.88, "H258": 0.29, "H259": 0.29, "H260": 0.05, "Si103": 0.92}}}, "ends_in_HSE06": {"start": [{"atom": "H256", "bonds_angstrom": {"Si103": 1.464}}, {"atom": "N257", "bonds_angstrom": {"H258": 1.014, "H259": 1.018, "H260": 1.023, "Si98": 2.0}, "bond_angles_degrees": [103.8, 107.8, 108.9, 109.2, 111.0, 115.8]}, {"atom": "H258", "bonds_angstrom": {"N257": 1.014}}, {"atom": "H259", "bonds_angstrom": {"N257": 1.018}}, {"atom": "H260", "bonds_angstrom": {"N257": 1.023}}, {"atom": "Si103", "bonds_angstrom": {"H256": 1.464, "O106": 1.633, "Si92": 2.356, "Si93": 2.357}, "bond_angles_degrees": [101.8, 107.6, 109.1, 110.2, 111.6, 116.2]}], "end": [{"atom": "H256", "bonds_angstrom": {"H260": 0.745}}, {"atom": "N257", "bonds_angstrom": {"H258": 1.007, "H259": 1.01, "Si103": 1.725}, "bond_angles_degrees": [105.9, 115.7, 121.8]}, {"atom": "H258", "bonds_angstrom": {"N257": 1.007}}, {"atom": "H259", "bonds_angstrom": {"N257": 1.01}}, {"atom": "H260", "bonds_angstrom": {"H256": 0.745}}, {"atom": "Si103", "bonds_angstrom": {"O106": 1.689, "N257": 1.725, "Si93": 2.289, "Si92": 2.335}, "bond_angles_degrees": [92.0, 104.8, 108.1, 109.3, 118.8, 124.0]}]}, "near_atoms_in_HSE06_angstrom": {"start": {"H260": [-0.32, -0.35, 0.23], "N257": [0.12, -1.02, -0.41], "H259": [0.9, -1.39, 0.12], "H258": [0.49, -0.51, -1.21], "H256": [1.61, 0.74, 0.21], "O238": [-1.21, -0.23, 1.98], "Si103": [2.26, 1.16, -1.04], "O233": [1.62, -0.17, 2.15], "O109": [-1.56, -2.53, 0.59], "Al219": [0.18, -0.45, 2.99], "O105": [-1.98, 2.11, -0.56], "O110": [-3.18, 0.18, 0.5], "Si98": [-1.21, -2.36, -1.05], "Al153": [-2.66, -1.27, 1.58], "Si89": [-2.18, -0.68, -2.39], "Si92": [0.6, 2.12, -2.41], "Si99": [-3.07, 0.93, -0.97], "Al197": [-2.54, 1.16, 2.07], "Al137": [0.06, 3.38, 1.78], "Si100": [-0.91, 3.27, -1.08], "O106": [3.41, 2.18, -0.48], "O248": [-1.42, 2.57, 2.32], "Si84": [-0.76, 0.68, -3.69], "Al170": [2.55, 1.22, 2.4], "Si93": [3.29, -0.65, -2.14], "O225": [1.77, 2.7, 1.96], "Si90": [0.52, -3.42, -2.2], "O111": [-0.03, 3.84, 0.13], "Si85": [1.9, -1.99, -3.52], "O183": [2.94, -2.55, 2.6], "O107": [3.36, -3.46, -0.18], "Si102": [4.4, -2.15, -0.64], "O113": [4.73, -1.54, 0.8], "Si104": [4.52, 3.36, -0.73]}, "top, those over 0.1 Å from the start": {"H260": [0.0, 0.0, 0.0], "N257": [0.95, -0.29, -0.22], "H259": [1.38, -0.4, 0.76], "H258": [0.95, -1.18, -0.73], "H256": [0.55, 1.85, 0.4], "Si103": [1.92, 1.04, -1.08], "O233": [1.74, -0.08, 2.17], "O109": [-1.46, -2.48, 0.51], "O105": [-2.1, 2.25, -0.57], "Si98": [-1.51, -2.57, -1.15], "Si92": [0.44, 2.17, -2.43], "Al197": [-2.43, 1.21, 2.07], "Al137": [0.25, 3.19, 1.54], "Si100": [-0.98, 3.39, -1.05], "O106": [3.12, 1.94, -0.37], "O248": [-1.34, 2.63, 2.25], "Al170": [2.73, 1.3, 2.45], "O225": [2.04, 2.79, 1.96], "O111": [-0.13, 4.15, 0.09], "Si104": [4.25, 3.16, -0.62]}, "end, those over 0.1 Å from the start": {"H260": [-0.17, 1.38, 0.86], "N257": [1.21, -0.42, -0.4], "H259": [1.75, -1.09, 0.14], "H258": [0.4, -0.2, 0.16], "H256": [0.36, 1.69, 0.45], "Si103": [2.13, 0.81, -1.19], "O233": [1.73, -0.11, 2.21], "O109": [-1.45, -2.48, 0.54], "O105": [-2.08, 2.21, -0.57], "Si98": [-1.44, -2.57, -1.13], "O106": [3.15, 1.89, -0.39], "Al170": [2.62, 1.31, 2.4], "Si93": [3.39, -0.73, -2.32], "O111": [-0.09, 3.96, 0.13], "Si104": [4.26, 3.12, -0.62]}}, "other_routes_in_r²SCAN": ["Its top lies 0.00 eV over the given one's, and in it Si103–N257 doesn't change as named.", "Its top lies 0.52 eV over the given one's, and in it Si98–N257 also breaks."], "run_times": ["r²SCAN relaxation in our DFT code (255 atoms): 63 s on 16 vCPUs (AMD EPYC).", "r²SCAN single point with a search for lower states in our DFT code (255 atoms): 123 s on 16 vCPUs (AMD EPYC).", "sketches of the reaction's routes from a model of springs: 5 s on 2 vCPUs (AMD EPYC).", "searches for saddles and their ends with a learned potential, and not DFT (259 atoms): 135 s on one shared H100.", "r²SCAN single point in our DFT code, 5 runs (259 atoms): 39 to 58 s each on 16 vCPUs (AMD EPYC, AMD EPYC 9755).", "r²SCAN relaxation of a reaction's end in our DFT code, 3 runs (259 atoms): 78 to 243 s each on 16 vCPUs (AMD EPYC, Intel Xeon).", "r²SCAN relaxation of a reaction's end in our DFT code, 7 runs (259 atoms): 12 to 16 s each on one H100.", "search of the reaction's routes with the learned potential PET-MAD (259 atoms): 1,231 s on 16 vCPUs (AMD EPYC).", "r²SCAN elastic band in our DFT code, 3 runs (259 atoms): 66 to 111 s each on one H100.", "r²SCAN single point with a search for lower states in our DFT code, 3 runs (259 atoms): 11 s each on one H100.", "HSE06 relaxation in our DFT code (255 atoms): 289 s on 16 vCPUs (AMD EPYC).", "HSE06 single point with a search for lower states in our DFT code (255 atoms): 433 s on 32 vCPUs (AMD EPYC).", "HSE06 relaxation of a reaction's end in our DFT code, 2 runs (259 atoms): 19 s each on one H100.", "HSE06 elastic band in our DFT code (259 atoms): 148 s on one H100.", "HSE06 single point with a search for lower states in our DFT code, 3 runs (259 atoms): 32 to 33 s each on one H100.", "HISS single point with a search for lower states in our DFT code, 3 runs (259 atoms): 47 to 48 s each on one H100.", "HISS single point with a search for lower states in our DFT code (255 atoms): 512 s on 32 vCPUs (AMD EPYC).", "RPBE single point with a search for lower states in our DFT code, 3 runs (259 atoms): 10 s each on one H100.", "RPBE single point with a search for lower states in our DFT code (255 atoms): 220 s on 16 vCPUs (Intel Xeon).", "r²SCAN+rVV10 single point with a search for lower states in our DFT code, 3 runs (259 atoms): 11 to 12 s each on one H100.", "r²SCAN+rVV10 single point with a search for lower states in our DFT code (255 atoms): 202 s on 16 vCPUs (Intel Xeon).", "r²SCAN displacements of hydrogen in our DFT code, 3 runs (259 atoms): 412 to 504 s each on 16 vCPUs (AMD EPYC 9755, Intel Xeon 6975P-C)."]}